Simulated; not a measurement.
{"film": "amorphous In–Ga oxide (In:Ga = 1:1)", "defect": "one H in an oxygen vacancy", "method": "Plane-wave PAW DFT in VASP 6.6.1, with the potentials In_d, Ga_d_GW, Zn, O and H, at 450 eV, in a periodic amorphous cell of about 72 metal atoms, made self-consistent at the one k-point (¼, ¼, ¼). Each run begins with a rough one in PBEsol, which in a charged cell gives a BRMIX warning, as it starts from neutral atoms. Every run is a single point at a structure that r²SCAN relaxed in our DFT code, in a cell that a learned potential had quenched. A defect's structure is a minimum from a search about one site. It needn't be the lowest there, nor its charge the stable one. The cell has one defect for about 100 O, and a uniform background cancels any charge. Its O are matched to the perfect film's by the least movement, which also names any vacant site, and a distance from the defect is from the nearest of that site and its H. r²SCAN and LAK are meta-GGAs, and HSE06 is a screened hybrid. A quadrupole coupling, as NMR sees it, is C_Q = eQV_zz/h, where V_zz is the largest principal value in size of the electric field gradient at the nucleus, with the atoms at rest and no spin. η is that tensor's asymmetry, from 0 to 1, and near 1 the sign of C_Q means little. Q is 2.85783 for ²H, −25.58 for ¹⁷O, 772 for ¹¹⁵In, 107 for ⁷¹Ga and 122 for ⁶⁷Zn, in mb (Pyykkö, Mol. Phys. 116, 1328, 2018), the last good to 8%. The cores are frozen, so their polarisation is left out. The atoms described are any H, any hydroxyl's O, the nearest metal to any H on metal and, where electrons are trapped, the nearby metal or pair of metals whose spheres gain most s electrons in r²SCAN. Beside an H, those must also match the metals that hold the electrons in our DFT code. If that leaves no O or no metal, the most changed one is added, which is that within 4 Å whose 1s level the defect moves most, up or down. In, Ga and Zn count as bonded to O within 2.65, 2.35 and 2.5 Å, and to H within 2.45, 2.2 and 2.25, and H to O within 1.3.", "film's_making": "The film is modelled by 8 cubic, periodic and stoichiometric cells of 180 atoms, with no surface and no hydrogen of their own. A learned potential cooled each from a melt, at 10 K/ps from 1,900 to 700 K, at no pressure. r²SCAN relaxed the cells to zero pressure, though a cube keeps a shear stress of about 1 GPa, and aged them: it put a vacancy (neutral, and +2) or a proton at each O, or a hydride beside each metal atom, relaxed, undid that and relaxed again, and kept any form that was over 0.04 eV lower with no O–O or metal–metal bond. A wider search can still find lower ones. A sputtered or ALD film isn't made so, and its structure may differ.", "known_errors": "Against PySCF's r²SCAN with all electrons in 11 small molecules, the gradients at In, Ga and Zn were on average 10 to 12% too small with the usual potentials, and 2 to 4% with semicore ones, which free the next s and p shells. With either they were about 4% too small at O, and 3% too large at H. In four cells of amorphous InGaZnO₄, semicore potentials raised In's by 10%, Ga's by 9% and Zn's by 4%. No value here is corrected for that. In five defects' cells with the usual potentials, a cutoff of 600 eV or four k-points moved an element's in r²SCAN by under 1% on average. No larger cell was tried, and no second code has repeated a film.", "lab_check": "Against seven measured couplings of Zn, Ga and O in crystalline oxides and hydroxides, r²SCAN's median miss was 20%, which misses our bar of 15%, LAK's 20% and HSE06's 18%. r²SCAN's were 20 to 26% too small at three Ga, 43% at the one Zn, and up to 17% too large at three O. With semicore potentials, which we tried afterwards, its median miss was 18%. We found none at In or H, or in a film.", "series": "Quadrupole couplings: single H atoms in oxygen vacancies in amorphous In–Ga oxide (In:Ga = 1:1)", "cell": {"name": "cell 3, site 111", "atoms_with_no_defect": "In36 Ga36 O108", "side_Å": 13.2, "film's_density_g/cm³": 6.02}, "charge": "−1", "hydrogen_is": "H on metal", "metals_about_the_vacant_site_in_the_perfect_film": "InGa2", "atoms_within_4_Å_of_the_defect_or_described_below,_by_their_numbers_in_this_cell,_xyz_in_Å": "the vacant site: 0.00 -0.45 0.09; H 179: 0.00 0.00 0.00; Ga 54: 0.41 0.31 -1.58; In 13: -1.10 0.47 1.70; Ga 66: 0.29 -2.50 -0.22; O 113: -2.64 0.25 0.22; O 167: 0.85 2.10 -1.66; O 131: 2.21 -0.22 -1.72; O 152: -1.27 2.44 0.65; O 165: -1.35 -1.36 2.47; O 173: -0.78 -0.31 -2.83; O 83: 0.75 -2.98 1.50; In 10: 0.81 2.98 0.21; O 94: 0.44 1.08 2.94; O 79: -1.35 -3.21 -0.71; O 164: 2.66 1.71 0.78; Ga 52: -2.85 1.99 -0.39; Ga 44: 3.39 0.74 -0.62; In 31: 2.27 -2.31 -2.12; Ga 59: -0.16 -2.80 3.10; Ga 39: -3.90 -1.03 -0.10", "about_this_form": ["A wider search in r²SCAN has since found a lower form at this site and charge.", "Its H is bonded as at charge +1, and metals nearby trap the two further electrons. Except in Ga-rich films with no In, such forms nearly always lie over their site's form at +1 in HSE06, even with the Fermi level at the conduction edge."], "nuclei": [{"nucleus": "²H of atom 179", "is": "an H on metal", "neighbours_(and_how_many_O_each_metal_has)": "Ga at 1.66 Å (3 O), In at 2.08 Å (5 O); nearest O at 2.67 and 2.81 Å", "C_Q_MHz": {"r²SCAN": 0.071, "LAK": 0.074, "HSE06": 0.073}, "η": {"r²SCAN": 0.12, "LAK": 0.12, "HSE06": 0.12}}, {"nucleus": "¹⁷O of atom 165", "is": "the most changed O within 4 Å", "neighbours_(and_how_many_O_each_metal_has)": "Ga at 1.85 Å (6 O), Ga at 1.96 Å (5 O), In at 2.01 Å (5 O)", "from_the_defect_Å": 2.88, "in_the_perfect_film": "Ga at 1.89 Å (6 O), Ga at 1.97 Å (4 O), In at 2.09 Å (6 O), Ga at 2.18 Å (5 O)", "moved_from_there_Å": 0.31, "in_the_perfect_film_in_r²SCAN": {"C_Q_MHz": -2.74, "η": 0.97}, "C_Q_MHz": {"r²SCAN": 5.23, "LAK": 4.88, "HSE06": 5.47}, "η": {"r²SCAN": 0.25, "LAK": 0.24, "HSE06": 0.28}}, {"nucleus": "⁷¹Ga of atom 54", "is": "the nearest metal to an H on metal", "neighbours": "O at 1.84, 1.84 and 1.89 Å; H at 1.66 Å; nearest metal Ga at 3.12 Å", "from_the_defect_Å": 1.66, "in_the_perfect_film": "O at 1.83, 1.84, 1.84 and 1.89 Å; nearest metal Ga at 3.15 Å", "moved_from_there_Å": 0.13, "in_the_perfect_film_in_r²SCAN": {"C_Q_MHz": 18.7, "η": 0.4}, "C_Q_MHz": {"r²SCAN": -13.7, "LAK": -13.7, "HSE06": -14.5}, "η": {"r²SCAN": 0.51, "LAK": 0.49, "HSE06": 0.49}}, {"nucleus": "⁷¹Ga of atom 66", "is": "a metal with a share of the trapped electrons", "neighbours": "O at 1.84 and 1.86 Å; nearest metal In at 2.76 Å", "from_the_defect_Å": 2.09, "in_the_perfect_film": "O at 1.81, 1.82, 1.84 and 1.97 Å; nearest metal Ga at 2.84 Å", "moved_from_there_Å": 1.14, "s_electrons_gained_in_r²SCAN": 0.22, "in_the_perfect_film_in_r²SCAN": {"C_Q_MHz": 29.9, "η": 0.19}, "C_Q_MHz": {"r²SCAN": 52.8, "LAK": 54.0, "HSE06": 54.1}, "η": {"r²SCAN": 0.31, "LAK": 0.35, "HSE06": 0.32}}], "other_atoms_within_4_Å": {"columns": "the atom (and its neighbours), its distance from the defect in Å, C_Q in MHz in the perfect film in r²SCAN, the same here in r²SCAN, LAK and HSE06, and η here in r²SCAN", "rows": ["In 13 (5 O and 1 H, was 6 O) 2.08 161 293 292 310 0.18", "O 113 (InGa2) 2.67 4.61 4.42 4.06 4.68 0.37", "O 167 (In2Ga) 2.80 5.58 5.35 5.01 5.57 0.43", "O 131 (InGa2) 2.81 6.33 5.05 4.80 5.28 0.25", "O 152 (In3Ga) 2.82 2.98 2.82 2.77 2.84 0.80", "O 173 (In2Ga) 2.95 4.84 5.24 4.89 5.45 0.90", "O 83 (InGa2) 2.99 5.14 4.91 4.48 5.17 0.52", "In 10 (5 O) 3.10 318 317 312 333 0.86", "O 94 (In3) 3.16 4.32 4.65 4.24 4.95 0.56", "O 79 (InGa2) 3.18 5.16 4.55 4.19 4.76 0.53", "O 164 (In3Ga) 3.26 -1.98 -1.80 -1.61 -1.95 0.85", "Ga 52 (4 O) 3.50 23.4 24.2 24.2 25.1 0.59", "Ga 44 (4 O) 3.53 -14.5 12.9 12.8 13.3 0.90", "In 31 (5 O) 3.68 -311 291 292 308 0.69", "Ga 59 (5 O) 3.82 15.7 7.6 7.7 7.9 0.51", "Ga 39 (4 O) 3.94 7.6 8.9 9.0 9.2 0.53"]}, "run_times": ["r²SCAN ground state, with core levels and field gradients, in VASP, 2 runs (180 atoms): 501 to 594 s each on 16 vCPUs (Intel Xeon).", "LAK ground state, with core levels and field gradients, in VASP (180 atoms): 842 s on 16 vCPUs (AMD EPYC).", "HSE06 ground state, with core levels and field gradients, in VASP (180 atoms): 3,328 s on 16 vCPUs (AMD EPYC)."]}